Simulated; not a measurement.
{"formula": "Lu5Ge3", "space_group": "P6_3/mcm", "property": "relaxed structure and ground state", "method": {"name": "optB86b-vdW", "program": "VASP 6.6.1", "in_general": "The crystal is relaxed with density functional theory in VASP, a plane-wave PAW code, using optB86b-vdW, a nonlocal van der Waals functional, with spin. DFT starts from a learned potential's guess (PET-MAD or PET-OMat) where that lies near the starting structure, and from the starting structure too where the guess goes far. A few collinear magnetic orders are tried wherever a moment survives, and the relaxation keeps the starting symmetry unless such an order lowers it. All this is at 0 K, for perfectly ordered crystals, without zero-point energy, spin–orbit coupling or a Hubbard U. VASP gives the energies, forces and stresses, and our own optimiser moves the atoms and the cell, with the stress corrected for the finite cutoff."}, "values": {"volume_Å3_per_atom": 22.52, "density_g_per_cm3": 10.07, "formation_energy_eV_per_atom": -0.813, "band_gap_eV": 0.0, "magnetic_order": "none"}, "structure": {"cell": {"a": 8.228, "c": 6.147}, "sites": [["Lu", "4d", "1/3", "2/3", 0], ["Lu", "6g", 0.2402, 0, 0.25], ["Ge", "6g", 0.6059, 0, 0.25]], "relaxed_in": "optB86b-vdW", "starting_structure": "a calculated one from the Materials Project", "before_relaxation": {"space_group": "P6_3/mcm", "cell": {"a": 8.233, "c": 6.204}, "sites": [["Lu", "4d", "1/3", "2/3", 0], ["Lu", "6g", 0.2412, 0, 0.25], ["Ge", "6g", 0.6064, 0, 0.25]]}}, "notes_on_the_results": {"notes": ["Relaxed Lu₅Ge₃: space group P6_3/mcm, 16 atoms in the primitive cell, 22.52 Å³ per atom, 10.07 g/cm³", "Neighbours: Lu1 has 6 Ge at 2.96 Å and 8 Lu (2 at 3.07 and 6 at 3.55 Å). Lu2 has 5 Ge (2 at 2.83, 1 at 3.01 and 2 at 3.32 Å) and 10 Lu (2 at 3.42, 4 at 3.55 and 4 at 3.65 Å). Ge has 9 Lu at 2.83 to 3.32 Å. The shortest Ge–Ge distance is 3.53 Å.", "Formation energy: −0.813 eV per atom, from hcp Lu (space group P6_3/mmc) and Ge (space group Fd-3m).", "Magnetism: no moments. No lower state came from starting with parallel spins.", "Band gap (optB86b-vdW): none, so it is a metal. The density of states at the Fermi level, averaged over about 0.1 eV, is 0.47 per eV per atom."]}, "run_times": {"this_calculation": ["VASP, optB86b-vdW single point, 4 runs (16 atoms): from 73 s (80 k-points, light settings) to 3.6 min (80 k-points, spin-polarised, light settings) on 32 vCPUs, summing to 9.9 min.", "The learned potential PET-OMat, finite-difference Hessian to precondition DFT's relaxation (16 atoms): 11 s on 4 vCPUs (AMD EPYC).", "VASP, optB86b-vdW relaxation (16 atoms, 80 k-points, 7 steps): 15 min on 32 vCPUs (AMD EPYC).", "VASP, optB86b-vdW single point with band energies (16 atoms, 175 k-points, bands at 64 k-points): 6.8 min on 32 vCPUs (AMD EPYC).", "Together these used 17 vCPU-hours."]}}